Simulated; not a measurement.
{"formula": "La5Ag3", "space_group": "P6_3/mcm", "property": "relaxed structure and formation energy", "method": {"name": "r²SCAN", "program": "dft", "known_error": "On alloys and other crystals with few anions or none in our tests, it missed measured formation enthalpies by 0.05 eV per atom and volumes by 1.5% on average. Its competing phases and elements may have used any of our builds. Put on one zero, their energies agreed within 0.13 meV per atom in nine of ten, but about one magnetic run in fifty ended in another state."}, "notes": ["A learned potential took the relaxation's first steps, and DFT finished it. No distortion of lower symmetry was looked for, except any that an order of spins or orbitals brings, so the crystal may be unstable against one.", "The hull is built from a list of measured and predicted phases of these elements, in the same method. Most of those were relaxed by a learned potential and then loosely by DFT, which in a few left the potential's cell as it was.", "In our tests the cohesive energies of 22 transition metals missed by 0.4 eV per atom on average, and a compound carries its elements' errors in proportion.", "The states at the Fermi level are averaged over about 0.1 eV.", "A label such as La1 counts that element's sites, in the structure's order.", "The formation energy is relative to double hcp La and fcc Ag."], "structure": {"cell": {"a": 9.048, "c": 6.976}, "sites": [["La", "4d", "1/3", "2/3", 0], ["La", "6g", 0.2381, 0, 0.25], ["Ag", "6g", 0.5983, 0, 0.25]], "relaxed_in": "r²SCAN", "before_relaxation": {"source": "a calculated one from the Alexandria database", "space_group": "P6_3/mcm", "cell": {"a": 9.093, "c": 6.934}, "sites": [["La", "4d", "1/3", "2/3", 0], ["La", "6g", 0.2374, 0, 0.25], ["Ag", "6g", 0.5988, 0, 0.25]]}}, "values": {"formation_energy_eV_per_atom": -0.158, "energy_above_hull_meV_per_atom": 45, "cohesive_energy_eV_per_atom": 3.69, "band_gap_eV": 0.0, "states_at_fermi_level_per_eV_per_atom": 1.15, "unenhanced_sommerfeld_coefficient_mJ_per_K2_per_mol_of_atoms": 2.7, "density_g_per_cm3": 6.84, "volume_Å3_per_atom": 30.91, "magnetic_order": "none", "dimensions_of_bonding": 3, "is_polar": false, "nearest_neighbours_Å": {"La–Ag": 3.17}, "neighbours": {"La1": "6 Ag at 3.26 Å and 8 La (2 at 3.49 and 6 at 3.93 Å)", "La2": "5 Ag (2 at 3.17, 1 at 3.26 and 2 at 3.79 Å) and 10 La (2 at 3.73, 4 at 3.93 and 4 at 4.10 Å)", "Ag": "9 La (2 at 3.17, 5 at 3.26 and 2 at 3.79 Å)"}, "shortest_distances_of_other_pairs_Å": {"Ag–Ag": 3.92}, "lowest_mixture_of_other_formulas": [{"formula": "La2Ag", "space_group": "Pnma", "share_of_atoms": 0.75, "formation_energy_eV_per_atom": -0.181, "structure_is_by_analogy": true}, {"formula": "LaAg", "space_group": "Pnma", "share_of_atoms": 0.25, "formation_energy_eV_per_atom": -0.268, "structure_is_by_analogy": true}], "energy_above_that_mixture_meV_per_atom": 45}, "notes_on_the_results": {"notes": ["Another structure of this formula, one from Alexandria in space group P4/mmm, lies 39 meV per atom below the crystal. That structure has a formation energy of −0.197 eV per atom and 30.7 Å³ per atom, and is listed with 8 atoms in its primitive cell. On its own mesh of k-points, that structure's gap is zero in r²SCAN.", "No lower state came from starting with parallel or opposed spins."]}, "run_times": {"relaxation_and_ground_state": ["The learned potential PET-MAD, first guess at the structure, which DFT may not use (16 atoms): 6 s on 4 vCPUs (AMD EPYC).", "r²SCAN single point, 9 runs (16 atoms): from 25 s (80 k-points, light settings) to 1.9 min (36 k-points, spin-polarised) on 4 vCPUs (Intel Xeon), summing to 10 min.", "r²SCAN single point, 8 runs: from 6 s (16 atoms, 80 k-points, spin-polarised, light settings) to 94 s (32 atoms, 48 k-points, spin-polarised, light settings) on 16 vCPUs, summing to 6.4 min.", "r²SCAN relaxation, 2 runs (16 atoms, 96 k-points): 6 s (2 steps) and 34 s (6 steps) on 16 vCPUs.", "r²SCAN single point with band energies (16 atoms, 150 k-points, bands at 68 k-points): 34 s on 16 vCPUs (Intel Xeon).", "Together these used 2.7 vCPU-hours."]}}